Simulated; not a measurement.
{"formula": "MnPd12Ag3", "space_group": "P4/mmm", "property": "Bader charges", "method": {"name": "r²SCAN, with Bader's analysis of the density", "program": "our DFT code", "known_error": "In our tests on over 100 crystals, our DFT code's and VASP's mean charges of an element differed by 0.01 e in the median, and by about 0.3 e at most, in perchlorates, where our DFT code's match a calculation with all the electrons."}, "notes": ["Sites are numbered by element in the order of the structure's list, and are given only where an element's atoms differ by 0.05 e or more.", "A Bader charge is not an oxidation state: in a salt it's usually smaller, and in an alloy it also counts how the atoms share the space.", "Our own script averages the atoms' charges, and gives any maximum of the density on a bond between two like atoms of a non-metal or metalloid to those atoms.", "Electrons between the atoms, as in an electride, count as an atom's unless the density has a maximum there.", "The remaining notes are on the crystal's structure and ground state.", "r²SCAN can give a metal moments that are too large, or that the real one lacks, and can choose the wrong order."], "caution": "The crystal's structure or ground state is in some doubt; see the notes after the results.", "values": {"mean_charges_e": {"Mn": 0.99, "Pd": -0.12, "Ag": 0.16}, "charges_of_unlike_sites_e": {"Pd1": -0.26, "Pd2": -0.05, "Pd3": -0.07, "Pd4": -0.19, "Pd5": -0.06}, "mean_basin_volumes_Å3": {"Mn": 10.7, "Pd": 15.8, "Ag": 14.9}}, "structure": {"cell": {"a": 3.941, "c": 15.759}, "sites": [["Mn", "1a", 0, 0, 0], ["Pd", "1c", 0.5, 0.5, 0], ["Pd", "1d", 0.5, 0.5, 0.5], ["Pd", "2h", 0.5, 0.5, 0.2475], ["Pd", "4i", 0, 0.5, 0.121], ["Pd", "4i", 0, 0.5, 0.3741], ["Ag", "1b", 0, 0, 0.5], ["Ag", "2g", 0, 0, 0.2481]], "relaxed_in": "r²SCAN", "starting_structure": "a calculated one from the Alexandria database"}, "ground_state": {"method": "r²SCAN", "program": "our DFT code", "energy_above_hull_meV_per_atom": 12, "magnetic_order": "ferromagnetic", "kind_of_order_is_decided_in_this_method": false}, "notes_on_the_results": {"notes": ["The remaining notes are on the crystal's structure and ground state.", "The magnetic order is undecided, since the lowest states are too close to rank with confidence."]}, "run_times": {"this_property": ["Our DFT code, r²SCAN single point with Bader charges (16 atoms, 1,152 k-points, spin-polarised): 2.6 min on 16 vCPUs (Intel Xeon)."]}}